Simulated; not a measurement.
{"material": "amorphous Y₃₆Zr₃₅La₂₉ oxide", "nominal_atomic_percent": {"La": 10.84, "O": 62.62, "Y": 13.46, "Zr": 13.08}, "how_its_cells_were_made": "The learned potential PET-MAD-S 1.6 cooled 6 melts of about 99 atoms (starting temperature 4100 to 4500 K) at 90 to 290 K/ps, with its pressure corrected to DFT's, to 45% of their starting temperature, and then to 300 K in a few ps. VASP, in r²SCAN+rVV10 without spin, then relaxed each glass's atoms and volume at 0 K. Springs kept the hot anions from pairing. So fast a quench leaves more disorder than a real glass has, and the composition may really crystallise or unmix.", "cells": 6, "density": {"method": "The volume that VASP's r²SCAN+rVV10 gave after the learned potential's quench.", "known_error": "It was 4% from the measured density (root mean square) in 45 oxide glasses and dense films.", "g_per_cm3": 5.61}, "thermal_conductivity": {"method": "Calculated by the harmonic theory of Allen and Feldman, in r²SCAN+rVV10 without spin, by our plane-wave PAW DFT code. That relaxed each cell's atoms again at its volume, to 0.003 eV/Å, and found its force constants by perturbation theory, at 500 eV and Γ. They were interpolated to 4×4×4 wavevectors, with the long-ranged forces of the Born charges. A mode's diffusivity sums its couplings to the others by the heat flux, and we gave that sum's delta function a Gaussian's standard deviation of 0.98 to 1 meV, which is four spacings of the lower half of the modes. The modes have Bose–Einstein statistics, and the structure is frozen at every temperature. Anharmonicity, the long free paths of sound waves, any electrons' heat and a film's interfaces are left out.", "known_error": "It usually reads low, and it failed its check on films. For about 55 bulk oxide glasses at room temperature, it gave a median 0.8 of the measured value, and 0.65 to 1.1 for eight in ten. About a quarter of those were measured as diffusivities, which we multiplied by our own heat capacities. For 19 oxide and nitride films the median was 0.8 too, but that range was 0.5 to 1.6, and it predicted the changes between one laboratory's films no better than assuming none. In–Zn and In–Ga–Zn oxides read 0.45 to 0.75, and no oxide of Hf or Zr could be checked. Other temperatures are nearly unchecked, and the cold values can be much lower still, as Si₃N₄'s was at 100 K.", "numerical_tests": "In tests on three to fourteen oxide cells each, other k-points, a higher cutoff or HSE06 moved the value at 300 K by under 2%. Twice the atoms moved Al₂O₃'s by 2%, and SiO₂'s by −1 ± 8%. VASP's force constants, with our own sum, agreed within 3% in two cells.", "cautions": ["Some of these results are doubtful; see the notes after them."], "at_300_k_w_per_m_k": 0.853, "its_standard_error_over_the_cells": 0.01, "by_cell_at_300_k_w_per_m_k": {"1": 0.896, "2": 0.852, "3": 0.821, "4": 0.85, "5": 0.826, "6": 0.873}, "thermal_diffusivity_at_300_k_mm2_per_s": 0.371, "by_temperature_w_per_m_k": {"100 K": 0.449, "150 K": 0.615, "200 K": 0.727, "250 K": 0.802, "300 K": 0.853, "400 K": 0.913, "500 K": 0.944, "600 K": 0.963}, "notes_on_the_results": {"cautions": ["In cell 4, the Bragg reflections are near or over our limit for a glass, so there may be some crystalline order.", "In cells 1 and 5, some interpolated modes away from Γ are imaginary, and are left out.", "In cell 5, halving or doubling the Gaussian changes the value at 100 K by 11%."]}}, "minimum_thermal_conductivity": {"method": "Cahill and Pohl's formula, for comparison, with the speeds of sound from Voigt's averages of VASP's r²SCAN+rVV10 elastic constants. For those a learned potential proposed how the ions follow a strain.", "known_error": "For about 75 oxides and nitrides, the value at 300 K was a median 1.0 times the measured one, and 0.7 to 1.6 for eight in ten. Such cells' Young's moduli average about a fifth under the measured ones, so the speeds are probably a tenth low.", "longitudinal_and_transverse_speeds_km_per_s": [5.05, 2.66], "at_300_k_w_per_m_k": 0.87, "at_high_temperature_w_per_m_k": 0.97}, "thermodynamics": {"method": "Our harmonic sums over the same r²SCAN+rVV10 modes of our DFT code, at constant volume.", "known_error": "They weren't checked against measurements. They leave out anharmonicity, expansion, the glass transition and the configurational entropy.", "heat_capacity_j_per_g_k": {"100 K": 0.179, "150 K": 0.269, "200 K": 0.334, "250 K": 0.379, "300 K": 0.41, "400 K": 0.447, "500 K": 0.468, "600 K": 0.479}, "vibrational_entropy_at_300_k_j_per_k_and_mole_of_atoms": 21.9, "zero_point_energy_mev_per_atom": 59.1}, "vibrations": {"method": "Our sums over the same harmonic r²SCAN+rVV10 modes and Allen–Feldman diffusivities of our DFT code, with the cells pooled. A participation ratio is 1 where all atoms share a mode's energy equally.", "known_error": "They weren't checked against measurements. In four cells of various glasses, VASP's wavenumbers agreed within about 5 cm⁻¹ (root mean square). So small a cell describes the lowest band poorly, and overstates a localised mode's participation ratio.", "columns": ["per cent of the modes", "their mean diffusivity in mm²/s", "per cent of the conductivity at 300 K", "their mean participation ratio at Γ", "per cent of the infrared intensity at Γ, by the Born charges of every cell"], "by_wavenumber_per_cm": {"0 to 50": [1.8, 0.971, 5.8, 0.18, 0.2], "50 to 100": [8.0, 0.545, 14.4, 0.24, 1.1], "100 to 150": [10.9, 0.457, 16.2, 0.3, 2.9], "150 to 200": [9.9, 0.411, 12.9, 0.38, 5.8], "200 to 250": [10.1, 0.336, 10.3, 0.42, 9.8], "250 to 300": [9.6, 0.3, 8.4, 0.42, 14.3], "300 to 350": [9.1, 0.308, 7.7, 0.39, 21.0], "350 to 400": [8.7, 0.311, 7.0, 0.37, 15.8], "400 to 450": [8.0, 0.284, 5.4, 0.33, 10.8], "450 to 500": [6.7, 0.279, 4.1, 0.31, 7.0], "500 to 550": [5.4, 0.293, 3.2, 0.31, 4.6], "550 to 600": [4.3, 0.281, 2.2, 0.31, 3.2], "600 to 650": [3.2, 0.28, 1.5, 0.26, 1.7], "650 to 700": [2.5, 0.174, 0.6, 0.16, 1.0], "700 to 750": [1.8, 0.075, 0.2, 0.09, 0.7], "750 to 800": [0.2, 0.014, 0.0, 0.04, 0.1]}}, "dielectric_response": {"method": "Perturbation theory in r²SCAN+rVV10 by our DFT code, on a shifted 2×2×2 mesh, with the ions' part from the harmonic modes at Γ. One soft mode can dominate that part in a cell, so these are medians over every cell.", "known_error": "These weren't themselves checked against measurements. In 356 oxide cells both constants were a median 2% above those of a method in VASP, whose static constant erred by about 25% against measured oxides. That one was 1.6 to 1.8 times too high for five of nine films with much La or Zr, and only 0.4 to 0.6 of the four highest measured constants, those of Nb₂O₅, SrTa₂O₆, LaLuO₃ and a bismuth borate.", "electronic_dielectric_constant": 4.27, "static_dielectric_constant": 22.5, "mean_born_charges_e": {"La": 4.15, "O": -2.55, "Y": 3.78, "Zr": 4.84}}, "notes_on_the_results": {"remarks": ["1 of the 6 melts showed Bragg peaks at first, and ended amorphous only when cooled again, faster."]}, "run_times": ["r²SCAN+rVV10 relaxation, perturbation theory with a field and Allen–Feldman sums in our DFT code, 6 runs (99 atoms): 615 to 1,154 s each on 16 vCPUs (AMD EPYC)."]}